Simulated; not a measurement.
{"formula": "ScHf2As3", "space_group": "C2/m", "property": "Bader charges", "method": {"name": "r²SCAN, with Bader's analysis of the density", "program": "our DFT code", "known_error": "In our tests on over 100 crystals, our DFT code's and VASP's mean charges of an element differed by 0.01 e in the median, and by about 0.3 e at most, in perchlorates, where our DFT code's match a calculation with all the electrons."}, "notes": ["A Bader charge is not an oxidation state: in a salt it's usually smaller, and in an alloy it also counts how the atoms share the space.", "Our own script averages the atoms' charges, and gives any maximum of the density on a bond between two like atoms of a non-metal or metalloid to those atoms.", "Electrons between the atoms, as in an electride, count as an atom's unless the density has a maximum there.", "The values leave out spin–orbit coupling."], "values": {"mean_charges_e": {"Sc": 1.6, "Hf": 1.67, "As": -1.65}, "mean_basin_volumes_Å3": {"Sc": 11.0, "Hf": 14.6, "As": 27.6}}, "structure": {"cell": {"a": 14.484, "b": 3.834, "c": 9.246, "beta": 106.72}, "sites": [["Sc", "2a", 0, 0, 0], ["Sc", "2d", 0, 0.5, 0.5], ["Hf", "4i", 0.1676, 0, 0.8332], ["Hf", "4i", 0.3313, 0, 0.6651], ["As", "4i", 0.1397, 0, 0.5263], ["As", "4i", 0.1947, 0, 0.1383], ["As", "4i", 0.4718, 0, 0.1958]], "relaxed_in": "r²SCAN", "starting_structure": "a calculated one from the Alexandria database"}, "ground_state": {"method": "r²SCAN", "program": "our DFT code", "energy_above_hull_meV_per_atom": 39, "magnetic_order": "none"}, "run_times": {"this_property": ["Our DFT code, r²SCAN single point with Bader charges (12 atoms, 400 k-points): 35 s on 16 vCPUs (Intel Xeon)."]}}